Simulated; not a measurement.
{"formula": "Ba3Pd7B2", "space_group": "R-3m", "property": "orbital make-up of the electronic states", "method": {"name": "r²SCAN, with Löwdin's projections of the states", "program": "our DFT code", "known_error": "In our tests on 61 crystals, our DFT code and VASP agreed within 0.05 eV on a centre and 1 point on a share nine times in ten, but another choice of orbitals often changes a share by 10 to 60% of itself, and typically moves a centre by 0.1 eV, or by 0.3 for an early metal's d and 0.7 for a metal's p."}, "notes": ["Our DFT code projects the states on free atoms' orbitals, made orthogonal by Löwdin's method, and our own script averages over energy, so counts and shares are approximate.", "A shell's centre is the mean energy of the middle 80% of its filled states, over all its element's atoms, and its marks are the means around their 10% and 90% points. Its count includes its share of the bonds, so a formally empty shell has one too.", "Energies are from the Fermi level, and states are counted down to −12 eV, or −17 for Ba 5p and B 2p. A shell may have gaps between its marks, so its centre is a mean and needn't be a level. Weight in a distant band can pull a mark far out, and the centre too.", "Densities of states are of both spins, and are converged to about 5%, except beside narrow peaks and in dips. Those at the Fermi level are averaged over about 0.1 eV, so beside a steep edge they take in its tail.", "The rest of the states lies in shells that aren't named, such as most elements' outer s, or in no orbital, as between the atoms. Most metals' empty p shells aren't projected on, so their neighbours' counts and shares take in part of that weight.", "The empty d shell of Ba is projected on for the shares, and not for the counts.", "The d shell of Ba is wide enough to take in part of the neighbours' states, so its weight at the Fermi level can be too high.", "These states are calculated without spin–orbit coupling, which would split Ba 5p."], "structure": {"cell": {"a": 5.705, "c": 23.929}, "sites": [["Ba", "3a", 0, 0, 0], ["Ba", "6c", 0, 0, 0.1433], ["Pd", "3b", 0, 0, 0.5], ["Pd", "18h", 0.1652, 0.8348, 0.3945], ["B", "6c", 0, 0, 0.331]], "relaxed_in": "r²SCAN", "starting_structure": "a calculated one, made by putting other elements into a structure from the Materials Project or the Crystallography Open Database and relaxing it with the learned potential PET-OMat"}, "values": {"filled_shells": {"Ba 5p": {"electrons_per_atom": 5.9, "centre_eV": -13.9, "lower_mark_eV": -14.7, "upper_mark_eV": -12.4}, "Pd 4d": {"electrons_per_atom": 9.3, "centre_eV": -3.25, "lower_mark_eV": -5.1, "upper_mark_eV": -1.9}, "B 2p": {"electrons_per_atom": 2.5, "centre_eV": -4.17, "lower_mark_eV": -6.0, "upper_mark_eV": -0.6}}, "states_at_the_fermi_level_per_eV_per_atom": 0.26, "mean_states_per_eV_per_atom_in_ranges_from_the_fermi_level": {"−1.5 to 0 eV": 0.34, "−0.3 to 0 eV": 0.37, "0 to 0.3 eV": 0.28, "0 to 1.5 eV": 0.43}, "shares_at_the_fermi_level_percent": {"Pd 4d": 32, "B 2p": 26, "Ba 5d": 24, "the rest": 18}, "states_at_the_fermi_level_per_eV_per_atom_of_its_element": {"Ba 5d": 0.25, "Pd 4d": 0.15, "B 2p": 0.41}}, "ground_state": {"method": "r²SCAN", "program": "our DFT code", "energy_above_hull_meV_per_atom": 47, "magnetic_order": "none"}, "notes_on_the_results": {"notes": ["Within 1.5 eV of the Fermi level the density of states, per eV and atom and averaged over about 0.1 eV, is highest (0.62) at the lower end of that range. Within 1.5 eV of the Fermi level it is lowest (0.20) at −0.50 eV."]}, "run_times": {"this_property": ["Our DFT code, r²SCAN single point with density of states, 2 runs (12 atoms, 8×8×8 k-mesh, 14×14×14 k-mesh for the density of states): 35 to 43 s each on 16 vCPUs (AMD EPYC).", "Of these, the runs added for the analysis of the shells (methods run: r²SCAN) used 9.3 vCPU-minutes.", "Of these, the runs added for the analysis of the Fermi level (methods run: r²SCAN) used 11 vCPU-minutes.", "A calculation may also rest on runs that weren't added for it."]}}